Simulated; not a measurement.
{"film": "amorphous In–Ga–Zn oxide (In:Ga:Zn = 2:1:3)", "defect": "one added F", "series": "Added F atoms in amorphous In–Ga–Zn oxide (In:Ga:Zn = 2:1:3), from site to site", "method": "Plane-wave PAW DFT in our DFT code, at the one k-point (¼, ¼, ¼) and at the film's own fixed lattice. r²SCAN found the structures, with the middle of a smooth cutoff at 330 eV in the searches and then at 540 eV. HSE06, DD-PBE0 and HISS are single points at those structures, at 510 eV. DD-PBE0 has 1/ε∞ = 0.26 of exact exchange, by the film's calculated ε∞, and HISS is a double range-separated hybrid. An even number of electrons was relaxed without spin, and then tested for a lower magnetic state in r²SCAN, but not in the hybrids. \"HSE06, relaxed\" is no single point, but has each structure converged again in HSE06. At each charge DFT relaxed starting structures about the site. Where a first round of those gave a form of the wanted sort, with an even number of electrons, a learned potential proposed more. The lowest form of that sort was taken, which needn't be the lowest in the cell. Where hops were searched, it then settled, step by step, into any lower minimum that it reaches with its charge kept, either over less than 0.2 eV or, if that minimum is no hop away, by a way no higher than its lowest hop. The film wasn't annealed about it. Only the ion F⁻ was searched, between the film's atoms or in the place of an O that it pushes out. The first starts lay within about 3.5 Å of the chosen O, and were followed wherever they relaxed to. A formation energy has the Fermi level at the same method's conduction edge, counts F from ½F₂ at rest, and has Kumagai and Oba's correction for a charge's images. The edges are from a 2×2×2 mesh through Γ. Electrons that spread over more than a quarter of the atoms are the band's, and give no value. Atoms' charges and spins, lengths and harmonic wavenumbers are r²SCAN's, the last with all but the defect's own atoms held. A free energy adds the ideal gases, those atoms' modes and an O₂'s spin states, less the chosen O's three modes for each O of the film that those atoms include or replace, and no other change in the film's vibrations or edges. To see whether the glass itself had relaxed, each of r²SCAN's forms was undone and relaxed, which can miss a gain. A form one hop away wasn't, and may include one. It's the end of a hop that was recorded, and others may end lower. In, Ga and Zn count as bonded to O, F or N within 2.65, 2.35 and 2.5 Å, and to Cl within 0.35 more. Two anions are bonded within 2.1 Å, or 2.3 with Cl. A metal's count of O leaves out an added O₂. Its bond to O is broken or made if it passes that length by 0.15 Å on both sides. Coordinates are in Å from the middle of the defect's anions, or from the O that has most of a lone hole, as are a form's distances to the chosen site and to other forms. The film's change leaves out any atom that is added or taken out, with its bonds.", "film's_making": "The film is modelled by 7 cubic, periodic and stoichiometric cells of 162 atoms, with no surface and no hydrogen of their own. A learned potential cooled each from a melt, at 10 K/ps from 1,900 to 700 K, at no pressure. 3 more of this film's cells were dropped for beginning to crystallise. r²SCAN relaxed the cells to zero pressure, though a cube keeps a shear stress of about 1 GPa, and aged them: it put a vacancy (neutral, and +2) or a proton at each O, or a hydride beside each metal atom, relaxed, undid that and relaxed again, and kept any form that was over 0.04 eV lower with no O–O or metal–metal bond. A wider search can still find lower ones. A sputtered or ALD film isn't made so, and its structure may differ.", "known_errors": "At 30 sites of ten such defects in three compositions, r²SCAN's search was repeated with up to twice the starts and other random shakes. Of their 55 forms, 51 kept their energy within 0.05 eV. The other four differed by 0.3 to 0.5 eV (20 to 35% of r²SCAN's mean gap), two each way, so a search can miss a lower form. In cells four times as large, relaxed again in r²SCAN at the lower cutoff and with no new search, 55 formation energies moved by 0.13 eV, and 39 levels by 0.12 (root mean squares; both about 9% of that gap). Those of charged added O, of two holes and of two trapped electrons moved by up to 0.5. At the same structures, 16 r²SCAN levels differed in VASP by 0.04 eV, and 47 formation energies by 0.08 (root mean squares; 3 and 6% of that gap).", "lab_check": "No energy or level of this defect in an amorphous film was compared with a measurement, so those and their trends with composition are unchecked. In crystals, the enthalpies of making ZnF₂ and GaF₃ from their metals' oxides and F₂, with O₂ given off, were compared with measured ones, at 298 K and with r²SCAN's harmonic modes. HSE06's were 2.5% off (0.05 eV for each F; a root mean square), within our bar of 0.2 eV, r²SCAN's and DD-PBE0's 3%, and HISS's 6%. HSE06's gap of amorphous InGaZnO₄ is 21% under measured ones, and DD-PBE0's and HISS's are 8 to 9% over.", "cell": {"atoms": "In24 Ga12 Zn36 O90", "side_Å": 12.63, "film's_density_g/cm³": 6.06}, "site": "cell 4, site 109, an O that was chosen at random, apart from its cell's others", "cell's_gap_eV": {"r²SCAN": 1.13, "HSE06": 2.23, "DD-PBE0": 3.02, "HISS": 3.15, "HSE06, relaxed": 2.29}, "calculated_static_permittivity_in_the_correction": 14.4, "charges": [{"charge": "−1", "starting_structures": "54", "it_is": "a fluoride ion", "its_anions": [{"atom": "F", "its_metals_(and_how_many_O_each_has)": "Ga at 1.86 Å (3 O), In at 2.23 Å (6 O)", "Bader_charge_e": -0.8}], "from_the_chosen_site_Å": 3.89, "film's_change": {"furthest_move": "O by 1.73 Å", "move_over_0.5_Å": "2 O and 1 Ga", "bonds_broken": "1 Ga–O", "bonds_made": "2 In–O"}, "atoms_within_3.5_Å_xyz": "F 0.00 0.00 0.00; Ga -0.52 1.32 -1.20; In 2.11 -0.06 0.71; O -2.22 0.66 -1.26; O 1.72 -2.00 -0.19; O 0.99 0.94 2.34; Zn 0.22 -2.48 -1.36; O -0.07 2.82 -0.32; Ga -2.71 -0.97 -0.49; Zn 0.07 2.47 1.58; O 2.62 1.21 -0.88; O 0.20 1.12 -2.83; O -2.55 -0.99 1.38; O -1.74 -2.38 -1.07; Zn -2.77 0.88 1.71; O -0.17 -2.12 2.71; Ga 0.58 -0.57 3.40", "its_own_atoms'_wavenumbers_cm⁻¹": [488, 278, 181], "formation_energy_eV": {"r²SCAN": -3.19, "HSE06": -3.11, "DD-PBE0": -3.48, "HISS": -3.76, "HSE06, relaxed": -3.12}, "of_which_the_images'_correction_in_r²SCAN_eV": 0.08, "to_add_for_a_free_energy_eV": {"against": "1 bar of F₂", "100 °C": 0.33}}], "note_on_the_runs": "A run of rough relaxations has up to four, with the time of all and the steps of the longest.", "run_times": ["rough r²SCAN relaxations of a search, in our DFT code, 16 runs (162 to 163 atoms): 74 to 1,425 s each on 4 vCPUs (AMD EPYC, Intel Xeon).", "relaxations with a learned potential, and not DFT (163 atoms): 8 s on one shared H100.", "r²SCAN relaxation and single point, in our DFT code (163 atoms): 699 s on 8 vCPUs (Intel Xeon).", "single points in HSE06, DD-PBE0, HISS, with the search for lower states, in our DFT code (163 atoms): 47 s on one H100.", "HSE06 relaxation and single point, in our DFT code (163 atoms): 28 s on one H100.", "r²SCAN force constants by finite differences, in our DFT code, 2 runs (162 to 163 atoms): 150 to 216 s each on 8 vCPUs (AMD EPYC).", "the molecule F₂ in each method, with its modes, in our DFT code (2 atoms): 148 s on 8 vCPUs (AMD EPYC).", "rough r²SCAN relaxations of a search, in our DFT code (162 atoms): 7 s on one H200.", "r²SCAN relaxation and single point, in our DFT code (162 atoms): 18 s on one H200.", "single points in HSE06, DD-PBE0, HISS, with the search for lower states, in our DFT code (162 atoms): 35 s on one H200.", "HSE06 relaxation and single point, in our DFT code (162 atoms): 26 s on one H200.", "single points in r²SCAN, HSE06, DD-PBE0, HISS, with the search for lower states, in our DFT code (162 atoms): 97 s on one H200.", "single points in HSE06, with the search for lower states, in our DFT code (162 atoms): 31 s on one H200."]}